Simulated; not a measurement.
{"formula": "Cs2KAuO2", "space_group": "P4_2/mnm", "property": "Bader charges", "method": {"name": "r²SCAN+rVV10, with Bader's analysis of the density", "program": "our DFT code", "known_error": "In our tests on over 100 crystals, our DFT code's and VASP's mean charges of an element differed by 0.01 e in the median, and by about 0.3 e at most, in perchlorates, where our DFT code's match a calculation with all the electrons."}, "notes": ["A Bader charge is not an oxidation state: in a salt it's usually smaller, and in an alloy it also counts how the atoms share the space.", "Our own script averages the atoms' charges, and gives any maximum of the density on a bond between two like atoms of a non-metal or metalloid to those atoms.", "The values leave out spin–orbit coupling.", "The remaining notes are on the crystal's structure and ground state.", "In our tests on compounds of Rh, Ir, Pd, Pt or Au with oxygen or a halogen, the gap in r²SCAN+rVV10 was typically 30 to 50% narrower than HSE06's, which may itself be too wide."], "structure": {"cell": {"a": 6.37, "c": 7.76}, "sites": [["Cs", "4d", 0, 0.5, 0.25], ["K", "2a", 0, 0, 0], ["Au", "2b", 0, 0, 0.5], ["O", "4f", 0.2776, 0.2776, 0]], "relaxed_in": "r²SCAN+rVV10", "starting_structure": "a calculated one, made by putting other elements into a structure from the Materials Project or the Crystallography Open Database and relaxing it with the learned potential PET-OMat"}, "values": {"mean_charges_e": {"Cs": 0.76, "K": 0.83, "Au": 0.09, "O": -1.23}, "mean_basin_volumes_Å3": {"Cs": 34.9, "K": 21.8, "Au": 33.6, "O": 16.1}}, "ground_state": {"method": "r²SCAN+rVV10", "program": "our DFT code", "energy_above_hull_meV_per_atom": 39, "magnetic_order": "none"}, "run_times": {"this_property": ["Our DFT code, r²SCAN+rVV10 single point with Bader charges (12 atoms, 128 k-points): 22 s on 4 vCPUs (Intel Xeon)."]}}